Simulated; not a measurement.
{"formula": "Sr2Ir4InSb3", "space_group": "P-4m2", "property": "orbital make-up of the electronic states", "method": {"name": "r²SCAN, with Löwdin's projections of the states", "program": "our DFT code", "known_error": "In our tests on 61 crystals, our DFT code and VASP agreed within 0.05 eV on a centre and 1 point on a share nine times in ten, but another choice of orbitals often changes a share by 10 to 60% of itself, and typically moves a centre by 0.1 eV, or by 0.3 for an early metal's d and 0.7 for a metal's p."}, "notes": ["Our DFT code projects the states on free atoms' orbitals, made orthogonal by Löwdin's method, and our own script averages over energy, so counts and shares are approximate.", "A shell's centre is the mean energy of the middle 80% of its filled states, over all its element's atoms, and its marks are the means around their 10% and 90% points. Its count includes its share of the bonds, so a formally empty shell has one too.", "Energies are from the Fermi level, and states are counted down to −12 eV, or −17 for In 5s, In 5p, Sb 5s and Sb 5p. A shell may have gaps between its marks, so its centre is a mean and needn't be a level. Weight in a distant band can pull a mark far out, and the centre too.", "Densities of states are of both spins, and are converged to about 5%, except beside narrow peaks and in dips. Those at the Fermi level are averaged over about 0.1 eV, so beside a steep edge they take in its tail.", "The rest of the states lies in shells that aren't named, such as most elements' outer s, or in no orbital, as between the atoms. Most metals' empty p shells aren't projected on, so their neighbours' counts and shares take in part of that weight.", "The empty d shell of Sr is projected on for the shares, and not for the counts.", "The d shell of Sr is wide enough to take in part of the neighbours' states, so its weight at the Fermi level can be too high.", "These states are calculated without spin–orbit coupling, which would split In 5p, Ir 5d and Sb 5p."], "values": {"filled_shells": {"Ir 5d": {"electrons_per_atom": 8.3, "centre_eV": -2.72, "lower_mark_eV": -4.9, "upper_mark_eV": -1.2}, "In 5s": {"electrons_per_atom": 1.3, "centre_eV": -6.12, "lower_mark_eV": -8.8, "upper_mark_eV": -2.0}, "In 5p": {"electrons_per_atom": 2.2, "centre_eV": -3.6, "lower_mark_eV": null, "upper_mark_eV": -0.4}, "Sb 5s": {"electrons_per_atom": 1.6, "centre_eV": -10.45, "lower_mark_eV": -11.4, "upper_mark_eV": -5.1}, "Sb 5p": {"electrons_per_atom": 3.5, "centre_eV": -4.27, "lower_mark_eV": -6.3, "upper_mark_eV": -1.0}}, "states_at_the_fermi_level_per_eV_per_atom": 0.48, "mean_states_per_eV_per_atom_in_ranges_from_the_fermi_level": {"−1.5 to 0 eV": 0.49, "−0.3 to 0 eV": 0.58, "0 to 0.3 eV": 0.45, "0 to 1.5 eV": 0.46}, "shares_at_the_fermi_level_percent": {"Ir 5d": 43, "Sb 5p": 22, "Sr 4d": 18, "In 5p": 9, "Sb 5s": 1, "In 5s": 1, "the rest": 7}, "states_at_the_fermi_level_per_eV_per_atom_of_its_element": {"Sr 4d": 0.42, "Ir 5d": 0.51, "In 5s": 0.042, "In 5p": 0.41, "Sb 5s": 0.024, "Sb 5p": 0.34}}, "structure": {"cell": {"a": 4.455, "c": 11.033}, "sites": [["Sr", "2g", 0, 0.5, 0.2504], ["Ir", "1a", 0, 0, 0], ["Ir", "1b", 0.5, 0.5, 0], ["Ir", "2g", 0, 0.5, 0.6342], ["In", "1c", 0.5, 0.5, 0.5], ["Sb", "1d", 0, 0, 0.5], ["Sb", "2g", 0, 0.5, 0.8677]], "relaxed_in": "r²SCAN", "starting_structure": "a calculated one from the Alexandria database"}, "ground_state": {"method": "r²SCAN", "program": "our DFT code", "energy_above_hull_meV_per_atom": 27, "magnetic_order": "none"}, "notes_on_the_results": {"notes": ["Part of In 5p lies far down, among the s bands, which pull its lower mark down to −9.2 eV, so that isn't given as a value.", "Within 1.5 eV of the Fermi level the density of states, per eV and atom and averaged over about 0.1 eV, is highest (0.68) at the lower end of that range. Within 1.5 eV of the Fermi level it is lowest (0.26) at the upper end of that range."]}, "run_times": {"this_property": ["Our DFT code, r²SCAN single point with density of states, 2 runs (10 atoms, 256 k-points, 1,350-point k-mesh for the density of states): 37 to 40 s each on 16 vCPUs (AMD EPYC).", "Of these, the runs added for the analysis of the shells (methods run: r²SCAN) used 9.9 vCPU-minutes.", "Of these, the runs added for the analysis of the Fermi level (methods run: r²SCAN) used 11 vCPU-minutes.", "A calculation may also rest on runs that weren't added for it."]}}